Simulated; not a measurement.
{"film": "amorphous InGaZnO₄", "defect": "two H in an oxygen vacancy", "method": "Plane-wave PAW DFT in VASP 6.6.1, with the potentials In_d, Ga_d_GW, Zn, O and H, at 450 eV, in a periodic amorphous cell of about 72 metal atoms, made self-consistent at the one k-point (¼, ¼, ¼). Each run begins with a rough one in PBEsol, which in a charged cell gives a BRMIX warning, as it starts from neutral atoms. Every run is a single point at a structure that r²SCAN relaxed in our DFT code, in a cell that a learned potential had quenched. A defect's structure is a minimum from a search about one site. It needn't be the lowest there, nor its charge the stable one. The cell has one defect for about 100 O, and a uniform background cancels any charge. Its O are matched to the perfect film's by the least movement, which also names any vacant site, and a distance from the defect is from the nearest of that site and its H. r²SCAN and LAK are meta-GGAs, and HSE06 is a screened hybrid. A quadrupole coupling, as NMR sees it, is C_Q = eQV_zz/h, where V_zz is the largest principal value in size of the electric field gradient at the nucleus, with the atoms at rest and no spin. η is that tensor's asymmetry, from 0 to 1, and near 1 the sign of C_Q means little. Q is 2.85783 for ²H, −25.58 for ¹⁷O, 772 for ¹¹⁵In, 107 for ⁷¹Ga and 122 for ⁶⁷Zn, in mb (Pyykkö, Mol. Phys. 116, 1328, 2018), the last good to 8%. The cores are frozen, so their polarisation is left out. The atoms described are any H, any hydroxyl's O, the nearest metal to any H on metal and, where electrons are trapped, the nearby metal or pair of metals whose spheres gain most s electrons in r²SCAN. Beside an H, those must also match the metals that hold the electrons in our DFT code. If that leaves no O or no metal, the most changed one is added, which is that within 4 Å whose 1s level the defect moves most, up or down. In, Ga and Zn count as bonded to O within 2.65, 2.35 and 2.5 Å, and to H within 2.45, 2.2 and 2.25, and H to O within 1.3.", "film's_making": "The film is modelled by 8 cubic, periodic and stoichiometric cells of 168 atoms, with no surface and no hydrogen of their own. A learned potential cooled each from a melt, at 10 K/ps from 1,900 to 700 K, at no pressure. r²SCAN relaxed the cells to zero pressure, though a cube keeps a shear stress of about 1 GPa, and aged them: it put a vacancy (neutral, and +2) or a proton at each O, or a hydride beside each metal atom, relaxed, undid that and relaxed again, and kept any form that was over 0.04 eV lower with no O–O or metal–metal bond. A wider search can still find lower ones. A sputtered or ALD film isn't made so, and its structure may differ.", "known_errors": "Against PySCF's r²SCAN with all electrons in 11 small molecules, the gradients at In, Ga and Zn were on average 10 to 12% too small with the usual potentials, and 2 to 4% with semicore ones, which free the next s and p shells. With either they were about 4% too small at O, and 3% too large at H. In four cells of amorphous InGaZnO₄, semicore potentials raised In's by 10%, Ga's by 9% and Zn's by 4%. No value here is corrected for that. In five defects' cells with the usual potentials, a cutoff of 600 eV or four k-points moved an element's in r²SCAN by under 1% on average. No larger cell was tried, and no second code has repeated a film.", "lab_check": "Against seven measured couplings of Zn, Ga and O in crystalline oxides and hydroxides, r²SCAN's median miss was 20%, which misses our bar of 15%, LAK's 20% and HSE06's 18%. r²SCAN's were 20 to 26% too small at three Ga, 43% at the one Zn, and up to 17% too large at three O. With semicore potentials, which we tried afterwards, its median miss was 18%. We found none at In or H, or in a film.", "series": "Quadrupole couplings: pairs of H in oxygen vacancies in amorphous InGaZnO₄", "cell": {"name": "cell 1, site 81", "atoms_with_no_defect": "In24 Ga24 Zn24 O96", "side_Å": 12.93, "film's_density_g/cm³": 5.84}, "charge": "+2", "hydrogen_is": "one H on metal and a hydroxyl", "metals_about_the_vacant_site_in_the_perfect_film": "InGa2", "atoms_within_4_Å_of_the_defect_or_described_below,_by_their_numbers_in_this_cell,_xyz_in_Å": "the vacant site: -0.12 0.14 -0.38; H 167: 0.00 0.00 0.00; H 168: -2.13 -1.87 -0.53; O 100: -1.44 -2.15 0.09; Ga 43: -1.28 -0.31 1.06; O 80: -3.34 -0.46 -1.16; Ga 44: -0.83 2.04 -0.91; O 135: 0.38 1.36 -2.13; In 0: 2.15 -0.19 -0.47; Ga 30: -4.28 -1.49 0.30; O 102: -1.61 1.62 0.78; Zn 61: 0.01 -2.56 -1.39; Ga 40: -2.06 -3.60 1.34; O 116: -0.92 -1.57 -2.81; O 74: -3.11 -0.58 1.51; O 155: 1.41 -2.19 -0.09; O 128: -3.81 -3.17 0.99; O 85: -0.31 -1.04 2.50; In 18: -2.97 -1.30 -3.14; O 154: 2.39 0.43 1.66; Zn 67: -0.52 0.35 -3.42; O 104: -5.27 -2.35 -1.09; Zn 51: 1.07 0.24 3.07; O 87: -3.02 -3.58 -3.29; O 109: -0.36 -4.53 -1.66; O 99: 0.18 3.54 -0.60; O 157: 2.86 1.83 -0.64; Zn 70: 0.84 -2.63 2.03; O 73: -2.17 -5.27 0.20; O 147: -2.41 2.42 -1.81; In 22: -2.35 -5.17 -1.94; O 91: -0.23 -4.20 1.58; Ga 26: -3.86 1.30 -1.50; O 129: 2.91 -0.49 -2.61; In 8: 1.78 3.13 -2.06; Zn 57: -5.07 -4.37 0.21", "about_this_form": ["The film doesn't go back once this defect is undone, so its changes include a lasting rearrangement."], "nuclei": [{"nucleus": "²H of atom 167", "is": "an H on metal", "neighbours_(and_how_many_O_each_metal_has)": "Ga at 1.69 Å (4 O), In at 2.21 Å (5 O); nearest O at 2.42 and 2.55 Å", "C_Q_MHz": {"r²SCAN": 0.054, "LAK": 0.057, "HSE06": 0.057}, "η": {"r²SCAN": 0.22, "LAK": 0.23, "HSE06": 0.21}}, {"nucleus": "²H of atom 168", "is": "a hydroxyl's H", "neighbours_(and_how_many_O_each_metal_has)": "nearest O at 0.971 and 1.96 Å; its O has Ga at 2.02 Å (5 O), Ga at 2.08 Å (4 O), Zn at 2.10 Å (5 O)", "C_Q_MHz": {"r²SCAN": 0.277, "LAK": 0.276, "HSE06": 0.279}, "η": {"r²SCAN": 0.04, "LAK": 0.04, "HSE06": 0.04}}, {"nucleus": "¹⁷O of atom 100", "is": "a hydroxyl's O", "neighbours_(and_how_many_O_each_metal_has)": "Ga at 2.02 Å (5 O), Ga at 2.08 Å (4 O), Zn at 2.10 Å (5 O); H at 0.971 Å", "from_the_defect_Å": 0.97, "in_the_perfect_film": "Ga at 1.86 Å (4 O), Zn at 2.02 Å (5 O), Ga at 2.07 Å (5 O), Zn at 2.15 Å (4 O)", "moved_from_there_Å": 0.29, "in_the_perfect_film_in_r²SCAN": {"C_Q_MHz": -3.17, "η": 0.67}, "C_Q_MHz": {"r²SCAN": -6.02, "LAK": -6.35, "HSE06": -6.03}, "η": {"r²SCAN": 0.29, "LAK": 0.28, "HSE06": 0.28}}, {"nucleus": "⁷¹Ga of atom 43", "is": "the nearest metal to an H on metal", "neighbours": "O at 1.89, 1.90, 1.98 and 2.08 Å; H at 1.69 Å; nearest metal Ga at 3.09 Å", "from_the_defect_Å": 1.69, "in_the_perfect_film": "O at 1.89, 1.89, 1.93, 2.06 and 2.07 Å; nearest metal Zn at 2.92 Å", "moved_from_there_Å": 0.11, "in_the_perfect_film_in_r²SCAN": {"C_Q_MHz": -21.0, "η": 0.8}, "C_Q_MHz": {"r²SCAN": 23.1, "LAK": 23.4, "HSE06": 23.7}, "η": {"r²SCAN": 0.55, "LAK": 0.56, "HSE06": 0.54}}], "other_atoms_within_4_Å": {"columns": "the atom (and its neighbours), its distance from the defect in Å, C_Q in MHz in the perfect film in r²SCAN, the same here in r²SCAN, LAK and HSE06, and η here in r²SCAN", "rows": ["O 80 (InGa2) 1.96 5.17 5.13 4.88 5.30 0.28", "Ga 44 (4 O, was 5 O) 2.09 -8.8 20.1 20.2 20.5 0.54", "O 135 (InGaZn) 2.18 4.85 3.52 3.27 3.70 0.21", "In 0 (5 O and 1 H, was 6 O) 2.21 -135 -224 -224 -240 0.91", "Ga 30 (5 O) 2.33 19.7 -13.5 -13.6 -13.9 0.94", "O 102 (InGa2, was In2Ga2) 2.40 3.49 4.35 4.05 4.56 0.27", "Zn 61 (5 O) 2.40 -17.1 -17.1 -17.5 -17.6 0.25", "Ga 40 (5 O, was 4 O) 2.56 12.8 -28.8 -29.1 -29.9 0.89", "O 116 (In2Zn2) 2.60 1.78 1.76 1.64 1.90 0.53", "O 74 (Ga3) 2.61 5.37 5.59 5.28 5.78 0.30", "O 155 (In2Zn2) 2.61 -1.79 -2.78 -2.65 -2.94 0.38", "O 128 (Ga2Zn) 2.62 3.73 4.65 4.32 4.85 0.48", "O 85 (InGaZn2) 2.72 -1.69 -2.34 -2.29 -2.43 0.39", "In 18 (5 O) 2.80 -261 -256 -254 -271 0.66", "O 154 (In2GaZn) 2.94 -1.67 -1.49 -1.49 -1.56 0.50", "Zn 67 (4 O) 3.07 -27.5 -24.7 -24.9 -26.1 0.62", "O 104 (In2GaZn) 3.23 4.84 5.15 4.92 5.28 0.60", "Zn 51 (4 O) 3.26 23.1 23.3 23.7 23.7 0.67", "O 87 (In3Ga) 3.37 2.28 2.39 2.34 2.40 0.27", "O 109 (InGaZn2) 3.39 -1.80 -1.84 -1.67 -2.01 0.31", "O 99 (In2Ga) 3.42 4.11 4.32 3.96 4.62 0.61", "O 157 (In3Zn) 3.43 -1.92 -2.68 -2.62 -2.78 0.48", "Zn 70 (5 O, was 4 O) 3.43 26.4 5.7 5.9 6.0 0.40", "O 73 (InGa2Zn, was InGa2) 3.48 4.55 4.21 4.05 4.34 0.15", "O 147 (Ga2Zn) 3.53 5.11 4.40 4.12 4.54 0.37", "In 22 (5 O) 3.60 -156 -111 -110 -117 0.80", "O 91 (InGaZn2, was InZn3) 3.68 -1.73 1.53 1.58 1.54 0.79", "Ga 26 (4 O) 3.73 -7.4 -6.8 -6.7 -6.9 0.90", "O 129 (In2GaZn) 3.81 4.51 4.94 4.66 5.16 0.42", "In 8 (6 O) 3.92 -133 -120 -118 127 0.99", "Zn 57 (5 O) 3.93 18.3 18.7 19.1 19.3 0.53"]}, "run_times": ["r²SCAN ground state, with core levels and field gradients, in VASP, 2 runs (168 to 169 atoms): 503 to 577 s each on 16 vCPUs (AMD EPYC, Intel Xeon).", "LAK ground state, with core levels and field gradients, in VASP (169 atoms): 600 s on 16 vCPUs (AMD EPYC).", "HSE06 ground state, with core levels and field gradients, in VASP (169 atoms): 3,140 s on 16 vCPUs (Intel Xeon)."]}